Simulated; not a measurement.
{"formula": "Zr3Cu", "space_group": "P4/mmm", "property": "Bader charges", "method": {"name": "r²SCAN, with Bader's analysis of the density", "program": "our DFT code", "known_error": "In our tests on over 100 crystals, our DFT code's and VASP's mean charges of an element differed by 0.01 e in the median, and by about 0.3 e at most, in perchlorates, where our DFT code's match a calculation with all the electrons."}, "notes": ["Sites are numbered by element in the order of the structure's list, and are given only where an element's atoms differ by 0.05 e or more.", "A Bader charge is not an oxidation state: in a salt it's usually smaller, and in an alloy it also counts how the atoms share the space.", "Our own script averages the atoms' charges, and gives any maximum of the density on a bond between two like atoms of a non-metal or metalloid to those atoms.", "Electrons between the atoms, as in an electride, count as an atom's unless the density has a maximum there."], "values": {"mean_charges_e": {"Zr": 0.42, "Cu": -1.26}, "charges_of_unlike_sites_e": {"Zr1": 0.28, "Zr2": 0.49}, "mean_basin_volumes_Å3": {"Zr": 20.4, "Cu": 19.7}}, "structure": {"cell": {"a": 3.19, "c": 7.958}, "sites": [["Zr", "1a", 0, 0, 0], ["Zr", "2h", 0.5, 0.5, 0.281], ["Cu", "1b", 0, 0, 0.5]], "relaxed_in": "r²SCAN", "starting_structure": "a calculated one from the Alexandria database"}, "ground_state": {"method": "r²SCAN", "program": "our DFT code", "energy_above_hull_meV_per_atom": 25, "magnetic_order": "none"}, "run_times": {"this_property": ["Our DFT code, r²SCAN single point with Bader charges (4 atoms, 2,700 k-points): 12 s on 4 vCPUs (AMD EPYC)."]}}